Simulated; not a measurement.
{"step": "BO* → B* + O*", "face": "PtSi(011)", "about": "Part of a survey of atoms and small clusters of C, B, Si and P, some with N or O, which a precursor or co-reactant might leave in the thermal atomic layer deposition of PtSi on itself. The slab was cut from the crystal at rev-vdW-DF2's lattice (a = 5.657, b = 3.626, c = 5.967 Å), and is 8.2 Å thick, with its lowest 50% of atoms held and Si outermost. In rev-vdW-DF2 it had the lowest surface energy of 37 endings of 9 low-index faces that aren't polar, each in its smallest cell, at chemical potentials midway between those of the film's equilibria with its two neighbouring solids. In rev-vdW-DF2's tests of this slab with Cl, CO and an adatom, a finer k-mesh than the energies' moved an energy of adsorption by up to 0.02 eV (1.4%), and more held layers by 0.11 eV (9.7%), where the percentages are of those energies' mean size.", "method": "Plane-wave PAW DFT in our DFT code. rev-vdW-DF2 made the structures and vibrations, from starts that learned potentials proposed, and r²SCAN+rVV10, optB88-vdW and RPBE are single points on those structures. optB88-vdW is close kin to rev-vdW-DF2, so their agreement shows little, and RPBE has no dispersion, so it binds large fragments too weakly. A star marks what is adsorbed. Each fragment is alone in its cell on a clean face, where a film that grows is crowded and rough. Energies are electronic, with no zero-point energy unless they say so. The slab is Pt48Si48, with its lowest 48 atoms held, in a cell of 1.58 nm² by 22.5 Å, with a dipole correction. Its k-mesh is 2×2 shifted for structures and 2×2 shifted for energies, which are extrapolated from a Gaussian smearing of 0.2 eV. Each energy had a search for lower electronic states. rev-vdW-DF2's also tested for a magnet, and the other methods have spin only where it found one. Wavenumbers are with the slab held still, so by the reduced mass the stretch of a bond to one of its atoms is too low, by up to about half where that atom is much the lighter. Reactants and products are each at their lowest found, and apart, from runs that aren't among those timed here. Atoms count as bonded within 1.22 times the sum of their covalent radii plus 0.1 Å, and hollows of different stacking aren't told apart.", "search": "The learned potential PET-MAD began 18 scans and 40 guesses with the bonds half made, and refined the lowest, which it also tried at 24 other places. Another learned potential climbed from 32 copies of the lowest tops. DFT tried 3 of the lowest paths, and a lower one may exist. Moves between sites and conformers are taken to be faster than the step. One calculator jumped between all these structures, which is the likely cause of any warning on its trajectory's energy.", "known_errors": ["Against 15 barriers of small molecules on Ru, Rh, Ir and NiAl, derived from measurements (three are those of functionals that match molecular beams, one of them RPBE), the mean absolute error was 0.41 eV (46% of the mean size) in rev-vdW-DF2, 0.50 (55%) in r²SCAN+rVV10, 0.35 (39%) in optB88-vdW and 0.16 (18%) in RPBE. On average rev-vdW-DF2 put the 7 from the gas 0.56 eV (77%) too low, the 5 splittings on the surface 0.29 eV (31%) too low and the 3 recombinations 0.28 eV (22%) too high. In rev-vdW-DF2, 29 differences between them of over 0.2 eV (0.87 on average) were 58% off, and 86% had the right sign. So rev-vdW-DF2 missed our pass mark (0.2 eV and 25%, with differences under 50% off and 85% right in sign). RPBE met it. Trends between faces are barely tested. No measured case had a halogen, a precursor or a large ligand, or was on Mo or a silicide.", "No measured case had B, Si, P, a bare cluster or a C–C scission, and the error in an energy of formation grows with each atom.", "A random 162 steps were searched again on PET-MAD alone, about three times as hard and from another seed. In rev-vdW-DF2 its top was over 0.1 eV lower (about 14% of a typical barrier) in 24, and that much higher in 11. Only 10 of the lower ones were converged saddles that lead to the products, and those were at most 0.5 eV lower.", "As a test of the program alone, VASP made r²SCAN+rVV10 single points on the same structures for 1099 steps of smaller fragments without spin. Its barriers differed from our DFT code's by a mean 0.004 eV (0.6% of their mean size), and by at most 0.03."], "outcome": "The top is a saddle that was converged on DFT's forces, with a negative curvature along its mode. DFT relaxations from its two sides gave the structures before and after it. Those could stop at 0.05 eV/Å, so either may be a shelf and no true minimum.", "top_above_the_reactants_eV": {"rev-vdW-DF2": 2.53, "r²SCAN+rVV10": 2.69, "optB88-vdW": 2.48, "RPBE": 2.45, "range": "0.24 eV, 9% of their mean size (0.21 eV without RPBE)"}, "reaction_energy_eV": {"rev-vdW-DF2": 1.69, "r²SCAN+rVV10": 1.47, "optB88-vdW": 1.65, "RPBE": 1.58, "range": "0.22 eV, 14% of their mean size (0.22 eV without RPBE)", "signs": "agree"}, "rates": {"about": "By transition-state theory, at kT/h over the highest in free energy of the top and the two sides, with no tunnelling, diffusion or count of equivalent paths. Where two fragments meet, a constant is per site, and is to be multiplied by both coverages. The adsorbate's atoms vibrate harmonically on a rigid slab, with imaginary modes and those under 50 cm⁻¹ raised to that, which understates the entropy of what is loosely bound.", "°C": [200, 300, 400], "forward": {"rev-vdW-DF2_zero_point_change_to_the_top_eV": -0.05, "rev-vdW-DF2_prefactor_over_the_top_at_300_°C_per_s": "1.3e+13", "log10_rate_constant_per_s": {"rev-vdW-DF2": [-13.4, -8.7, -5.4], "r²SCAN+rVV10": [-15.0, -10.0, -6.6], "optB88-vdW": [-12.8, -8.2, -5.0], "RPBE": [-12.4, -7.9, -4.8], "range": [2.6, 2.1, 1.8], "range_without_RPBE": [2.2, 1.8, 1.6]}}, "backward": {"rev-vdW-DF2_zero_point_change_to_the_top_eV": -0.03, "rev-vdW-DF2_prefactor_over_the_top_at_300_°C_per_s": "1.0e+13", "log10_rate_constant_per_s": {"rev-vdW-DF2": [4.3, 5.9, 7.0], "r²SCAN+rVV10": [0.4, 2.6, 4.2], "optB88-vdW": [4.5, 6.0, 7.1], "RPBE": [4.0, 5.6, 6.8], "range": [4.1, 3.4, 2.9], "range_without_RPBE": [4.1, 3.4, 2.9]}}}, "in_rev-vdW-DF2": {"apart": {"BO*": "B to 2 Pt and 1 Si; O to 1 Si", "B*": "B to 2 Pt and 2 Si", "O*": "O to 2 Si"}, "along_the_path": {"before": {"eV_against_the_top_on_the_structures_mesh": -1.65, "parting_B1–O2_Å": 1.37, "bonded": "B to 2 Pt and 2 Si; O to 1 Si"}, "top": {"eV_against_the_top_on_the_structures_mesh": 0.0, "parting_B1–O2_Å": 2.49, "bonded": "B to 2 Pt and 1 Si; O to 1 Si"}, "after": {"eV_against_the_top_on_the_structures_mesh": -0.55, "parting_B1–O2_Å": 4.13, "bonded": "B to 2 Pt and 2 Si; O to 1 Si"}}, "at_the_top": {"bonds_to_the_slab_Å": {"B1–Si(s)": [2.03], "B1–Pt(s)": [2.1, 2.18], "O2–Si(s)": [1.57]}, "bader_charge_e": -1.44, "bader_charges_e": {"B1": -0.11, "O2": -1.33}, "work_function_eV": {"clean": 5.07, "with_it": 5.41}, "d_band_centre_of_the_bonded_atoms_when_clean_eV": -3.4, "largest_move_of_a_slab_atom_Å": 0.75, "wavenumbers_cm-1": "203i 137 245 431 607 818", "structure_Å": "B1 0.00 0.00 0.32; O2 2.05 0.60 1.60; Pt(s) 1.13 0.39 -1.51; Pt(s) -1.45 1.26 -0.54; Si(s) 0.89 -1.81 0.07; Si(s) 2.83 0.63 0.23"}}, "notes_on_the_results": {"doubts": ["O* moves an atom of the slab by 1.6 Å, so it doesn't simply lie on the face as that was cut."]}, "run_times": ["a search for a fragment's poses with the learned potential PET-MAD (98 atoms): 356 s on 16 vCPUs (Intel Xeon).", "a search for a step's saddles with the learned potential PET-MAD (98 atoms): 497 s on 16 vCPUs (AMD EPYC).", "rev-vdW-DF2 search for a saddle and its ends in our DFT code, with the learned potential PET-MAD choosing the steps, 2 runs (98 atoms): 797 to 1,710 s each on 16 vCPUs (Intel Xeon).", "rev-vdW-DF2 relaxation of a slab in our DFT code (96 atoms): 43 s on 16 vCPUs (AMD EPYC).", "rev-vdW-DF2 single point on a slab in our DFT code, with a search for lower electronic states, 3 runs (96 to 98 atoms): 43 to 395 s each on 16 vCPUs (AMD EPYC).", "r²SCAN+rVV10 single point on a slab in our DFT code, with a search for lower electronic states, 2 runs (96 to 98 atoms): 204 to 243 s each on 16 vCPUs (AMD EPYC).", "optB88-vdW single point on a slab in our DFT code, with a search for lower electronic states, 2 runs (96 to 98 atoms): 51 to 54 s each on 16 vCPUs (AMD EPYC).", "RPBE single point on a slab in our DFT code, with a search for lower electronic states, 2 runs (96 to 98 atoms): 35 to 36 s each on 16 vCPUs (AMD EPYC).", "searches for saddles and their ends with a learned potential, and not DFT (98 atoms): 20 s on one shared H100.", "rev-vdW-DF2 force constants of an adsorbate by finite differences in our DFT code (98 atoms): 290 s on 16 vCPUs (Intel Xeon)."]}